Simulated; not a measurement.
{"formula": "NH4Gd(C2O4)2·H2O", "space_group": "P2/c", "property": "phonon spectrum", "method": {"name": "harmonic phonons by finite displacements in r²SCAN+rVV10", "program": "The DFT code for the forces and phonopy 4.13 for the interpolation, with our own scripts for the force constants and sums", "known_error": "In our tests of r²SCAN on magnetic insulators, mostly with a U, the highest optical frequency at Γ, without any longitudinal shift, was typically 1% from the measured one and at worst 35% (17 crystals), and the entropy, which lacks the spins' part, up to 22% too low (4)."}, "notes": ["The force constants are from frozen waves at 8 distinct wavevectors, on a superlattice that is at least 12 Å across.", "The LO–TO splitting is from Born charges and ε∞ found by perturbation theory with PBEsol, on the crystal as relaxed in PBEsol, so the longitudinal modes and the highest frequency are less sure than the rest.", "The optical frequencies at Γ are without the shift of the longitudinal modes.", "The sums over the modes are given whether or not the crystal survives to each temperature, and leave out anharmonicity, thermal expansion and the spins' part.", "An instability between the calculated wavevectors could be missed, as could a weak one to a uniform strain.", "The Debye temperature is that of a Debye spectrum with the same mean frequency, and can lie far from the usual one, which rests on the sound waves.", "The dispersion's lines are in the reciprocal axes of the conventional cell, and run from Γ up to the wave that doubles the primitive cell. A point with * is interpolated, which is least sure for the lowest branches, and can make a real mode imaginary. At ζ = 0 the longitudinal modes have their shift for that direction. Only the lowest and the highest modes are listed, and … stands for the rest.", "Wavevectors q are in the reciprocal axes of the conventional cell.", "The remaining notes are on the crystal's structure and ground state.", "The gap in r²SCAN+rVV10 is typically 20 to 30% too narrow, by our tests.", "r²SCAN+rVV10 can choose the wrong magnetic order, or give one to a crystal that really has none."], "caution": "Some of these results are doubtful; see the notes after them.", "structure": {"cell": {"a": 8.024, "b": 6.019, "c": 12.01, "beta": 131.31}, "sites": [["N", "2e", 0, 0.01, 0.25], ["H", "4g", 0.047, 0.0867, 0.7037], ["H", "4g", 0.1324, 0.1077, 0.3328], ["H", "4g", 0.3891, 0.1114, 0.1669], ["Gd", "2f", 0.5, 0.6269, 0.25], ["C", "4g", 0.0332, 0.3878, 0.9868], ["C", "4g", 0.4164, 0.4056, 0.4507], ["O", "2f", 0.5, 1.0152, 0.25], ["O", "4g", 0.1195, 0.2549, 0.6046], ["O", "4g", 0.2356, 0.3558, 0.0584], ["O", "4g", 0.3233, 0.4084, 0.3167], ["O", "4g", 0.3848, 0.2631, 0.5117]], "relaxed_in": "r²SCAN+rVV10", "starting_structure": "a calculated one from the Materials Project"}, "values": {"has_imaginary_modes": false, "highest_frequency_cm-1": 3565, "optical_frequencies_at_gamma_cm-1": [57, 64, 65, 76, 104, 106, 107, 113, 120, 123, 130, 133, 135, 151, 153, 154, 161, 168, 169, 171, 177, 183, 184, 190, 197, 200, 208, 211, 214, 218, 223, 231, 239, 243, 256, 257, 262, 265, 271, 273, 279, 360, 362, 371, 381, 394, 397, 404, 413, 420, 426, 427, 433, 481, 483, 483, 488, 491, 492, 496, 508, 548, 550, 558, 559, 587, 590, 595, 598, 685, 688, 795, 799, 802, 806, 856, 857, 859, 860, 911, 912, 913, 917, 1350, 1351, 1351, 1355, 1462, 1462, 1470, 1470, 1471, 1472, 1484, 1485, 1491, 1495, 1598, 1616, 1627, 1636, 1638, 1641, 1653, 1665, 1687, 1708, 1741, 1743, 1749, 1769, 3197, 3198, 3232, 3235, 3235, 3243, 3247, 3256, 3508, 3508, 3547, 3559], "highest_longitudinal_frequency_at_gamma_cm-1": 3565, "frequencies_at_zone_boundary_cm-1": {"q = (1/2, 0, 0)": [25, 31, 50, 50, 72, 73, 90, 93, 102, 106, 111, 116, 118, 122, 132, 134, 144, 154, 158, 162, 169, 171, 173, 180, 184, 187, 200, 201, 205, 208, 211, 222, 224, 232, 239, 240, 251, 252, 259, 264, 265, 267, 270, 272, 362, 365, 370, 378, 392, 394, 408, 420, 421, 423, 426, 427, 478, 485, 487, 490, 496, 496, 502, 504, 544, 552, 556, 584, 587, 591, 595, 597, 686, 687, 795, 802, 803, 805, 857, 858, 859, 859, 912, 914, 914, 915, 1350, 1351, 1354, 1357, 1462, 1462, 1469, 1471, 1471, 1473, 1484, 1484, 1493, 1495, 1610, 1619, 1622, 1634, 1646, 1652, 1678, 1683, 1713, 1715, 1738, 1738, 1749, 1750, 3197, 3197, 3233, 3235, 3235, 3247, 3252, 3265, 3508, 3509, 3548, 3561], "q = (0, 1/2, 0)": [32, 42, 62, 75, 77, 86, 91, 93, 94, 103, 106, 118, 120, 128, 128, 134, 146, 150, 153, 164, 168, 175, 178, 179, 182, 186, 200, 200, 201, 206, 209, 212, 215, 217, 231, 234, 246, 252, 259, 260, 264, 269, 270, 275, 355, 366, 368, 392, 398, 398, 405, 414, 416, 425, 428, 430, 476, 482, 486, 488, 494, 496, 497, 507, 538, 545, 560, 562, 587, 592, 595, 596, 684, 692, 797, 800, 807, 815, 856, 857, 859, 860, 911, 913, 913, 916, 1352, 1354, 1354, 1367, 1462, 1463, 1469, 1470, 1472, 1473, 1483, 1484, 1493, 1493, 1605, 1628, 1632, 1632, 1644, 1645, 1649, 1649, 1683, 1711, 1732, 1747, 1752, 1754, 3196, 3198, 3231, 3236, 3241, 3249, 3253, 3254, 3507, 3530, 3548, 3555], "q = (1/2, 1/2, 0)": [34, 56, 61, 64, 79, 81, 86, 86, 88, 96, 114, 117, 122, 124, 134, 139, 146, 154, 160, 168, 172, 174, 176, 176, 186, 188, 188, 197, 200, 202, 217, 220, 222, 230, 230, 237, 244, 245, 250, 256, 262, 264, 268, 275, 363, 364, 378, 379, 396, 397, 408, 416, 420, 424, 426, 428, 479, 482, 483, 492, 492, 492, 500, 502, 551, 553, 554, 560, 588, 591, 595, 595, 686, 690, 797, 804, 806, 811, 857, 858, 858, 859, 912, 912, 914, 914, 1355, 1356, 1356, 1359, 1462, 1463, 1469, 1470, 1472, 1473, 1482, 1484, 1493, 1495, 1616, 1629, 1632, 1638, 1647, 1648, 1651, 1653, 1706, 1706, 1731, 1734, 1748, 1749, 3197, 3198, 3235, 3236, 3237, 3242, 3253, 3254, 3508, 3520, 3548, 3556], "q = (0, 0, 1/2)": [34, 34, 56, 56, 71, 71, 79, 79, 110, 110, 114, 114, 127, 127, 130, 130, 144, 144, 158, 158, 172, 172, 181, 181, 186, 186, 193, 193, 211, 211, 216, 216, 222, 222, 236, 236, 252, 252, 256, 256, 271, 271, 290, 290, 366, 366, 374, 374, 394, 394, 415, 415, 420, 420, 428, 428, 483, 483, 488, 488, 493, 493, 499, 499, 552, 552, 559, 559, 589, 589, 596, 596, 687, 687, 798, 798, 805, 805, 856, 856, 859, 859, 912, 912, 915, 915, 1351, 1351, 1354, 1354, 1462, 1462, 1470, 1470, 1471, 1471, 1484, 1484, 1494, 1494, 1612, 1612, 1628, 1628, 1643, 1643, 1683, 1683, 1711, 1711, 1743, 1743, 1759, 1759, 3197, 3197, 3233, 3233, 3242, 3242, 3258, 3258, 3508, 3508, 3559, 3559], "q = (1/2, 0, 1/2)": [35, 35, 61, 61, 76, 76, 87, 87, 104, 104, 114, 114, 123, 123, 134, 134, 143, 143, 156, 156, 161, 161, 184, 184, 187, 187, 193, 193, 209, 209, 212, 212, 230, 230, 239, 239, 246, 246, 259, 259, 268, 268, 282, 282, 366, 366, 372, 372, 395, 395, 412, 412, 420, 420, 430, 430, 482, 482, 488, 488, 499, 499, 502, 502, 548, 548, 576, 576, 588, 588, 596, 596, 687, 687, 799, 799, 805, 805, 857, 857, 859, 859, 912, 912, 916, 916, 1351, 1351, 1356, 1356, 1462, 1462, 1470, 1470, 1472, 1472, 1485, 1485, 1494, 1494, 1612, 1612, 1628, 1628, 1647, 1647, 1676, 1676, 1709, 1709, 1741, 1741, 1755, 1755, 3197, 3197, 3232, 3232, 3243, 3243, 3256, 3256, 3508, 3508, 3554, 3554], "q = (1/2, 1/2, 1/2)": [53, 53, 73, 73, 79, 79, 89, 89, 99, 99, 111, 111, 119, 119, 130, 130, 146, 146, 165, 165, 171, 171, 176, 176, 189, 189, 191, 191, 206, 206, 211, 211, 228, 228, 232, 232, 244, 244, 259, 259, 265, 265, 269, 269, 368, 368, 375, 375, 397, 397, 408, 408, 421, 421, 429, 429, 479, 479, 488, 488, 496, 496, 500, 500, 553, 553, 556, 556, 590, 590, 596, 596, 687, 687, 800, 800, 810, 810, 857, 857, 859, 859, 912, 912, 914, 914, 1354, 1354, 1359, 1359, 1462, 1462, 1469, 1469, 1473, 1473, 1484, 1484, 1493, 1493, 1620, 1620, 1636, 1636, 1645, 1645, 1649, 1649, 1704, 1704, 1737, 1737, 1749, 1749, 3197, 3197, 3235, 3235, 3240, 3240, 3254, 3254, 3514, 3514, 3553, 3553], "q = (0, 1/2, 1/2)": [55, 55, 71, 71, 74, 74, 87, 87, 101, 101, 113, 113, 122, 122, 136, 136, 143, 143, 159, 159, 172, 172, 178, 178, 187, 187, 190, 190, 206, 206, 213, 213, 219, 219, 233, 233, 255, 255, 258, 258, 265, 265, 271, 271, 361, 361, 383, 383, 394, 394, 412, 412, 420, 420, 428, 428, 481, 481, 490, 490, 495, 495, 498, 498, 540, 540, 562, 562, 590, 590, 595, 595, 689, 689, 800, 800, 810, 810, 856, 856, 859, 859, 912, 912, 914, 914, 1354, 1354, 1360, 1360, 1463, 1463, 1469, 1469, 1472, 1472, 1484, 1484, 1493, 1493, 1615, 1615, 1634, 1634, 1646, 1646, 1654, 1654, 1705, 1705, 1736, 1736, 1750, 1750, 3197, 3197, 3234, 3234, 3245, 3245, 3252, 3252, 3514, 3514, 3554, 3554]}, "dispersion_cm-1": {"(ζ, 0, 0)": {"ζ = 0": [0, 0, 0, 57, 64, 65, 76, 105, 106, 110, 113, 120, 123, 130, 134, 135, 153, "…", 3252, 3256, 3508, 3508, 3559, 3564], "ζ = 1/4*": [16, 29, 55, 60, 69, 69, 88, 88, 103, 106, 111, 121, 124, 125, 131, "…", 3260, 3507, 3508, 3554, 3562], "ζ = 1/2": [25, 31, 50, 50, 72, 73, 90, 93, 102, 106, 111, 116, 118, 122, 132, "…", 3265, 3508, 3509, 3548, 3561]}, "(0, ζ, 0)": {"ζ = 0": [0, 0, 0, 57, 64, 65, 76, 104, 106, 107, 113, 120, 123, 130, 133, 136, 151, "…", 3257, 3508, 3532, 3547, 3559], "ζ = 1/4*": [23, 30, 54, 58, 70, 77, 87, 88, 104, 112, 117, 119, 122, 123, 126, "…", 3256, 3508, 3531, 3547, 3557], "ζ = 1/2": [32, 42, 62, 75, 77, 86, 91, 93, 94, 103, 106, 119, 120, 128, 128, "…", 3254, 3507, 3530, 3548, 3555]}, "(0, 0, ζ)": {"ζ = 0": [0, 0, 0, 57, 64, 65, 76, 105, 106, 113, 116, 120, 123, 130, 133, 135, 153, "…", 3256, 3263, 3508, 3508, 3559, 3561], "ζ = 1/4*": [20, 30, 35, 58, 62, 69, 76, 96, 108, 111, 113, 120, 121, 127, 135, "…", 3257, 3261, 3508, 3508, 3558, 3560], "ζ = 1/2": [34, 34, 56, 56, 71, 71, 79, 79, 110, 110, 114, 114, 127, 127, 130, 130, 144, 144, 158, 158, 172, 172, 181, 181, 186, 186, 193, 193, 211, 211, "…", 3233, 3233, 3242, 3242, 3258, 3258, 3508, 3508, 3559, 3559]}}, "density_of_states": {"bin_width_cm-1": 200, "percent_of_modes": [22, 18, 17, 3, 9, 0, 3, 8, 11, 0, 0, 0, 0, 0, 0, 2, 5, 3]}, "mean_frequency_cm-1": 921, "mean_frequency_by_element_cm-1": {"N": 591, "H": 1710, "Gd": 142, "C": 968, "O": 498}, "debye_temperature_of_the_mean_frequency_K": 1767, "widest_gap_cm-1": 1422, "branch_groups": [{"branches": 44, "range_cm-1": [0, 297], "kinetic_energy_percent": {"O": 62, "Gd": 13, "N": 11}}, {"branches": 12, "range_cm-1": [355, 434], "kinetic_energy_percent": {"H": 49, "O": 47}}, {"branches": 8, "range_cm-1": [476, 510], "kinetic_energy_percent": {"O": 59, "C": 34}}, {"branches": 8, "range_cm-1": [538, 598], "kinetic_energy_percent": {"O": 45, "H": 43, "C": 12}}, {"branches": 2, "range_cm-1": [684, 692], "kinetic_energy_percent": {"H": 94}}, {"branches": 4, "range_cm-1": [795, 815], "kinetic_energy_percent": {"O": 73, "C": 26}}, {"branches": 4, "range_cm-1": [856, 860], "kinetic_energy_percent": {"C": 88, "O": 12}}, {"branches": 4, "range_cm-1": [911, 917], "kinetic_energy_percent": {"O": 72, "C": 27}}, {"branches": 4, "range_cm-1": [1350, 1367], "kinetic_energy_percent": {"O": 56, "C": 44}}, {"branches": 6, "range_cm-1": [1462, 1473], "kinetic_energy_percent": {"C": 41, "H": 30, "O": 24}}, {"branches": 2, "range_cm-1": [1482, 1485], "kinetic_energy_percent": {"H": 82, "N": 12}}, {"branches": 2, "range_cm-1": [1491, 1495], "kinetic_energy_percent": {"H": 85, "N": 12}}, {"branches": 10, "range_cm-1": [1598, 1717], "kinetic_energy_percent": {"C": 54, "H": 24, "O": 22}}, {"branches": 4, "range_cm-1": [1731, 1774], "kinetic_energy_percent": {"H": 89}}, {"branches": 2, "range_cm-1": [3196, 3199], "kinetic_energy_percent": {"H": 100}}, {"branches": 6, "range_cm-1": [3231, 3266], "kinetic_energy_percent": {"H": 91}}, {"branches": 2, "range_cm-1": [3506, 3532], "kinetic_energy_percent": {"H": 96}}, {"branches": 2, "range_cm-1": [3547, 3565], "kinetic_energy_percent": {"H": 92}}], "zero_point_energy_meV_per_atom": 171.3, "vibrational_free_energy_meV_per_atom": {"50 K": 171, "100 K": 170, "200 K": 163, "298 K": 150, "600 K": 88, "1000 K": -36}, "vibrational_entropy_J_per_K_mol_atoms": {"50 K": 1.3, "100 K": 4.1, "200 K": 9.6, "298 K": 14.2, "600 K": 24.8, "1000 K": 34.6}, "isochoric_heat_capacity_J_per_K_mol_atoms": {"50 K": 2.4, "100 K": 5.8, "200 K": 10.2, "298 K": 12.8, "600 K": 17.5, "1000 K": 20.6}, "isochoric_specific_heat_at_298_K_J_per_g_K": 0.731, "mean_on_site_force_constant_N_per_m": {"N": 1008, "H": 259, "Gd": 263, "C": 879, "O": 446}, "rms_displacement_along_one_axis_at_298_K_Å": {"N": 0.169, "H": 0.211, "Gd": 0.099, "C": 0.116, "O": 0.142}, "rms_displacement_along_one_axis_at_0_K_Å": {"N": 0.085, "H": 0.15, "Gd": 0.034, "C": 0.057, "O": 0.069}, "rms_displacement_by_axis_at_298_K_Å": {"N": {"a": 0.163, "b": 0.136, "c": 0.186}, "H": {"a": 0.221, "b": 0.184, "c": 0.236}, "Gd": {"a": 0.101, "b": 0.1, "c": 0.105}, "C": {"a": 0.116, "b": 0.117, "c": 0.116}, "O": {"a": 0.156, "b": 0.133, "c": 0.154}}}, "ground_state": {"method": "r²SCAN+rVV10", "program": "dft", "energy_above_hull_meV_per_atom": 41, "magnetic_order": "ferromagnetic", "kind_of_order_is_decided_in_this_method": false}, "notes_on_the_results": {"notes": ["The zone's boundary is listed only where a wave doubles the cell. The softest mode there has 48% of its kinetic energy on Gd and 43% on O, and moves the atoms mostly along c. O moves furthest.", "The displacements are rough, since they rest on long waves that slide layers, chains or molecules past one another.", "The forces are those of its calculated ferromagnetic order at 0 K.", "The remaining notes are on the crystal's structure and ground state.", "The magnetic order is undecided, since the lowest states are too close to rank with confidence."]}, "run_times": {"this_property": ["r²SCAN+rVV10 single point, 292 runs (spin-polarised): from 16 s (42 atoms, 32 k-points) to 78 s (84 atoms, 16 k-points) on 16 vCPUs (AMD EPYC), summing to 3.5 h.", "PBEsol single point (42 atoms, 24 k-points, spin-polarised): 12 s on 16 vCPUs (AMD EPYC).", "PBEsol relaxation, 2 runs (42 atoms, spin-polarised): 21 s (90 k-points, 2 steps) and 23 s (24 k-points, 9 steps) on 16 vCPUs (AMD EPYC).", "PBEsol single point with band energies, 3 runs (42 atoms, 90 k-points, spin-polarised): from 23 s (bands at 20 k-points) to 27 s (bands at 17 k-points) on 16 vCPUs (AMD EPYC), summing to 77 s.", "PBEsol DFPT permittivity and Born charges with their ground state (42 atoms, 24 k-points, further k-points of its own for the field's response, spin-polarised): 54 s on 16 vCPUs (AMD EPYC).", "phonopy, phonon spectrum and thermal properties from given force constants (42 atoms): 19 s on 4 vCPUs (AMD EPYC).", "phonopy, phonon density of states from given force constants (42 atoms): 8 s on 4 vCPUs (AMD EPYC).", "phonopy, phonon dispersion from given force constants (42 atoms): 3 s on 4 vCPUs (AMD EPYC).", "Together these used 57 vCPU-hours."]}}